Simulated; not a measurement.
{"formula": "KTl3Cl4", "space_group": "Cmmm", "property": "orbital make-up of the electronic states", "method": {"name": "r²SCAN+rVV10, with Löwdin's projections of the states", "program": "our DFT code", "known_error": "In our tests on 61 crystals, our DFT code and VASP agreed within 0.05 eV on a centre and 1 point on a share nine times in ten, but another choice of orbitals often changes a share by 10 to 60% of itself, and typically moves a centre by 0.1 eV, or by 0.3 for an early metal's d and 0.7 for a metal's p."}, "notes": ["Our DFT code projects the states on free atoms' orbitals, made orthogonal by Löwdin's method, and our own script averages over energy, so counts and shares are approximate.", "A shell's centre is the mean energy of the middle 80% of its filled states, over all its element's atoms, and its marks are the means around their 10% and 90% points. Its count includes its share of the bonds, so a formally empty shell has one too.", "Energies are from the valence-band top, and states are counted down to −17 eV. A shell may have gaps between its marks, so its centre is a mean and needn't be a level. Weight in a distant band can pull a mark far out, and the centre too.", "The shares of the highest filled and the lowest empty state are means over any states that are degenerate with them. Those within 0.3 eV can differ, since a flatter band nearby can outweigh that state.", "The rest of the states lies in shells that aren't named, such as most elements' outer s, or in no orbital, as between the atoms. Most metals' empty p shells aren't projected on, so their neighbours' counts and shares take in part of that weight.", "These states are calculated without spin–orbit coupling, which would split Tl 6p.", "The remaining notes are on the crystal's structure and ground state.", "Without spin–orbit coupling, the gap in r²SCAN+rVV10 of a halide of Tl or Pb is typically about 10% too narrow.", "With spin–orbit coupling a gap in r²SCAN+rVV10 is usually too narrow, so it needn't be nearer the real one than the gap without."], "structure": {"cell": {"a": 8.995, "b": 12.664, "c": 4.46}, "sites": [["K", "2a", 0, 0, 0], ["Tl", "2b", 0.5, 0, 0], ["Tl", "4f", 0.25, 0.25, 0.5], ["Cl", "4h", 0.2428, 0, 0.5], ["Cl", "4i", 0, 0.2459, 0]], "relaxed_in": "r²SCAN+rVV10", "starting_structure": "a calculated one from the Alexandria database"}, "values": {"filled_shells": {"K 3p": {"electrons_per_atom": 6.0, "centre_eV": -12.64, "lower_mark_eV": -12.7, "upper_mark_eV": -12.6}, "Tl 6s": {"electrons_per_atom": 1.9, "centre_eV": -3.74, "lower_mark_eV": -5.1, "upper_mark_eV": -0.9}, "Tl 6p": {"electrons_per_atom": 0.8, "centre_eV": null, "lower_mark_eV": null, "upper_mark_eV": -2.0}, "Cl 3p": {"electrons_per_atom": 5.5, "centre_eV": -2.36, "lower_mark_eV": -3.8, "upper_mark_eV": -1.2}}, "shares_within_0.3_eV_of_the_valence_band_top_percent": {"Cl 3p": 58, "Tl 6s": 39, "Tl 6p": 2, "the rest": 1}, "shares_within_0.3_eV_of_the_conduction_band_bottom_percent": {"Tl 6p": 82, "Cl 3p": 3, "Tl 6s": 1, "the rest": 14}, "shares_of_the_highest_filled_state_percent": {"Cl 3p": 60, "Tl 6s": 40, "the rest": 1}, "shares_of_the_lowest_empty_state_percent": {"Tl 6p": 84, "Cl 3p": 1, "the rest": 15}}, "ground_state": {"method": "r²SCAN+rVV10", "program": "our DFT code", "energy_above_hull_meV_per_atom": 29, "magnetic_order": "none"}, "notes_on_the_results": {"notes": ["Part of Tl 6p lies far down, among the s bands, which pull its lower mark down to −14.7 eV, and can pull its centre too, which comes out at −4.89 eV, so neither is given as a value.", "The highest energy at which K 3p holds most of the states is −12.52 eV, and the next band begins 2.10 eV above that."]}, "run_times": {"this_property": ["Our DFT code, r²SCAN+rVV10 single point with density of states (8 atoms, 96 k-points, 832-point k-mesh for the density of states): 18 s on 16 vCPUs (Intel Xeon)."]}}